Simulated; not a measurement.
{"formula": "BaAsO3", "space_group": "P1", "property": "piezoelectric response", "method": {"name": "r²SCAN, from the Berry phases and stresses of strained cells, the Born charges and the vibrations at Γ, at 0 K", "program": "dft", "known_error": "In our tests of r²SCAN on three crystals like wurtzite, d₃₃ was 2 to 20% from the measured one, and a soft crystal's coefficients, or those whose electrons' and atoms' parts largely cancel, can be much further off."}, "notes": ["The coefficients are the independent ones of one domain, in Voigt's notation, with x along a and y in the plane of a and b. e is for a held strain, and d for a free crystal. Both change sign in the inverted crystal.", "The remaining notes are on the crystal's structure and ground state.", "The gap in r²SCAN is typically 20 to 30% too narrow, by our tests."], "caution": "Some of these results are doubtful; see the notes after them.", "values": {"largest_longitudinal_e_C_per_m2": 0.94, "largest_longitudinal_d_pC_per_N": null, "largest_shear_d_pC_per_N": null, "size_of_hydrostatic_d_pC_per_N": null, "largest_longitudinal_g_mV_m_per_N": null, "largest_thickness_coupling_k2_percent": 14.8, "largest_shear_thickness_coupling_k2_percent": 12.1, "largest_clamped_film_e31f_C_per_m2": 0.78, "largest_harvesting_figure_GPa": null, "e_C_per_m2": {"e11": 0.76, "e12": 0.7, "e13": 0.27, "e14": 0.12, "e15": -0.04, "e16": 0.03, "e21": -0.33, "e22": -0.26, "e23": -0.29, "e24": 0.06, "e25": 0.08, "e26": 0.08, "e31": -0.17, "e32": -0.29, "e33": -0.32, "e34": -0.12, "e35": -0.04, "e36": 0.29}, "d_pC_per_N": null}, "structure": {"cell": {"a": 5, "b": 5.598, "c": 7.344, "alpha": 107.99, "beta": 108.16, "gamma": 89.46}, "sites": [["Ba", "1a", 0, 0, 0], ["Ba", "1a", 0.2046, 0.6677, 0.465], ["As", "1a", 0.5173, 0.4903, -0.0176], ["As", "1a", 0.6367, 0.1814, 0.5643], ["O", "1a", 0.2998, 0.0994, 0.3915], ["O", "1a", 0.3439, 0.6889, 0.8653], ["O", "1a", 0.3907, 0.4021, 0.1387], ["O", "1a", 0.5147, 0.2047, 0.7962], ["O", "1a", 0.7669, 0.8968, 0.5734], ["O", "1a", 0.8583, 0.6039, 0.0954]], "relaxed_in": "r²SCAN", "starting_structure": "a calculated one from the Open Quantum Materials Database"}, "ground_state": {"method": "r²SCAN", "program": "dft", "energy_above_hull_meV_per_atom": 81, "magnetic_order": "none"}, "notes_on_the_results": {"notes": ["Elastic constants, with the atoms free and no field: C₁₁ = 36.0, C₁₂ = 15.7, C₁₃ = 20.4, C₂₂ = 41.8, C₂₃ = 19.3, C₃₃ = 95.2, C₄₄ = 15.8, C₅₅ = 18.3 and C₆₆ = 25.8 GPa, among others.", "The longitudinal e is largest in size along (x, y, z) = (−0.76, 0.53, 0.37), at −0.94 C/m². Of that, +0.16 comes from the electrons with the atoms held, and −1.10 from the atoms' shifts, to which the vibration at 67 cm⁻¹ (48% O, 38% Ba and 14% As, by kinetic energy) gives −0.85.", "A plate's most nearly longitudinal thickness vibration has a coupling k² of up to 14.8%, with the plate's normal along (x, y, z) = (0.95, 0.29, −0.11). Along it, the static permittivity with the cell held is 9.5, and the stiffness against stretching is 27 GPa. A shear thickness vibration's k² is up to 12.1%, with the normal along (x, y, z) = (0.93, −0.04, 0.37). Its motion is along (x, y, z) = (0.66, 0.48, −0.57), with an e of 0.45 C/m² in size and a stiffness at zero field of 17.0 GPa. The static permittivity along that normal is 9.6.", "In a film that its substrate holds in the plane, the transverse coefficient e₃₁,f, which is the charge on its faces for a stretch in the plane, is up to 0.78 C/m² in size, with the film's normal along (x, y, z) = (0.84, −0.54, 0.12). With that normal, e₃₁,f is +0.78 C/m² for a stretch along (x, y, z) = (0.55, 0.83, −0.13), against +0.12 for one across that. Of the +0.78, 0.00 comes from the electrons with the atoms held, and +0.78 from the atoms' shifts, to which the vibration at 67 cm⁻¹ (48% O, 38% Ba and 14% As, by kinetic energy) gives +0.59. Its square over the permittivity is too unsure to count as a result, since a small error in the forces would change that by more than a quarter.", "The strain coefficients d are too unsure to count one by one, since together they would change by more than a quarter with C₁₁, C₂₂, … C₆₆ each 1 GPa stiffer and the vibrations stiffer by their likely error. Most of that change comes from the vibrations, the lowest of which is at 48 cm⁻¹. So stiffened, the largest longitudinal d would be 16.1 pC/N, a plate's largest voltage coefficient g would be 169 mV m/N and the largest shear coefficient would be 36.5 pC/N. The hydrostatic coefficient is too unsure to count as a result, since a small error in the forces would change it by more than a quarter.", "Those oversensitive figures came out as follows: e₃₁,f²/ε 5.9 GPa, the largest longitudinal d 24.8 pC/N, a plate's largest g 228.9 mV m/N, the largest shear coefficient 57.1 pC/N and the hydrostatic coefficient 33.4 pC/N.", "The remaining notes are on the crystal's structure and ground state.", "The crystal's relaxation moved far from the starting structure."]}, "run_times": {"this_property": ["r²SCAN DFPT Γ-point phonons, permittivity and Born charges with their ground state (10 atoms, 48 k-points, further k-points of its own for the field's response): 31 s on 16 vCPUs (Intel Xeon).", "r²SCAN single point with Berry-phase polarisation, 13 runs (10 atoms, 100 k-points): 17 to 27 s each on 4 vCPUs (Intel Xeon), summing to 4.4 min.", "Together these used 26 vCPU-minutes."]}}